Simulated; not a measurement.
{"formula": "PbCdSnCl6", "space_group": "P4_2nm", "property": "Mössbauer parameters", "of": {"nucleus": "119Sn"}, "method": {"name": "r²SCAN+rVV10", "program": "dft", "known_error": "In our tests its isomer shifts missed 27 measured ones by 0.12 mm/s on average, and its splittings were typically a quarter off, and too large for tin(II)."}, "notes": ["The parameters are for atoms at rest. Velocities are for the γ ray of 23.87 keV. The splitting has the sign of eQVzz, for the excited level's tabulated quadrupole moment Q of −132 mb (Stone, IAEA, INDC(NDS)-0833, 2021).", "The isomer shift is against CaSnO₃ or SnO₂, from the density at the nucleus by a straight line that is fitted to the measured shifts of 27 sites. How well it ranks similar crystals hasn't been tested.", "Spin–orbit coupling is left out, which can move the gradients at and beside Pb and Sn. In our tests it moved some heavy elements' by next to nothing, and Bi's in Bi₂Se₃ by over half.", "The remaining notes are on the crystal's structure and ground state.", "Without spin–orbit coupling, the gap in r²SCAN+rVV10 of a halide of Tl or Pb is typically about 10% too narrow.", "With spin–orbit coupling a gap in r²SCAN+rVV10 is usually too narrow, so it needn't be nearer the real one than the gap without."], "values": {"sites": {"Sn": {"isomer_shift_mm_per_s": 4.38, "quadrupole_splitting_mm_per_s": 0.19, "Vzz_1e21_V_per_m2": -2.12, "asymmetry": 0.66, "Vzz_axis": "along c"}}}, "structure": {"cell": {"a": 6.506, "c": 12.598}, "sites": [["Pb", "2a", 0, 0, 0], ["Cd", "2a", 0, 0, 0.3334], ["Sn", "2a", 0, 0, 0.6677], ["Cl", "4c", 0.1885, 0.1885, 0.4908], ["Cl", "4c", 0.1937, 0.1937, 0.1798], ["Cl", "4c", 0.2131, 0.2131, 0.8315]], "relaxed_in": "r²SCAN+rVV10", "starting_structure": "a calculated one from the Alexandria database"}, "ground_state": {"method": "r²SCAN+rVV10", "program": "dft", "energy_above_hull_meV_per_atom": 70, "magnetic_order": "none"}, "notes_on_the_results": {"notes": ["By Löwdin's projections, Sn's valence shell holds 1.96 s and 1.28 p electrons, of which the p orbital along the axis of Vzz holds 0.44 electrons, and the two across it 0.42 each on average. These counts move charge from anions to cations, so they compare only between sites with like neighbours, and to about 0.03 electron. In our tests an imbalance of under 0.2 electron followed the gradient poorly. In a few test crystals an s electron was worth about +3.6 mm/s of shift, and a p electron −0.4."]}, "run_times": {"this_property": ["r²SCAN+rVV10 single point with electric field gradients (18 atoms, 64 k-points): 44 s on 4 vCPUs (Intel Xeon).", "r²SCAN+rVV10 single point (18 atoms, 64 k-points): 59 s on 4 vCPUs (Intel Xeon).", "Together these used 6.9 vCPU-minutes."]}}